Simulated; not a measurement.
{"formula": "Hf2CuAl3", "space_group": "R-3m", "property": "magnetic moments under pressure", "method": {"name": "r²SCAN, from cells of slightly less and more volume with the shape and atoms relaxed, at 0 K", "program": "dft", "known_error": "In our tests of r²SCAN on three strongly magnetic metals, the net moment's fall with pressure was within 12% of the measured one in two of them, but three times too small in YFe₂, and in 29 crystals whose d ln m/d ln V was 1 or more, another meta-GGA found no magnetic order in half, and typically differed by a factor of two in the rest."}, "notes": ["The values leave out spin–orbit coupling."], "caution": "The crystal's structure or ground state is in some doubt; see the notes after the results.", "values": {"log_moment_slope_with_log_volume": 0.73, "hydrostatic_bulk_modulus_GPa": 134}, "structure": {"cell": {"a": 5.243, "c": 12.404}, "sites": [["Hf", "6c", 0, 0, 0.3752], ["Cu", "3a", 0, 0, 0], ["Al", "9d", 0.5, 0, 0.5]], "relaxed_in": "r²SCAN", "starting_structure": "a calculated one from the Materials Project"}, "ground_state": {"method": "r²SCAN", "program": "dft", "energy_above_hull_meV_per_atom": 0, "magnetic_order": "ferromagnetic", "kind_of_order_is_decided_in_this_method": false}, "notes_on_the_results": {"notes": ["With 2% less and more volume (steps of 0.02 in ln V), and the shape and atoms relaxed, in the same magnetic order, the pressure changes by +2.78 and −2.56 GPa, which is a bulk modulus of 134 GPa. Each 1% of volume changes a by 0.35% and c by 0.30%.", "The integral of the spin density's size, which is 0.11 μB per atom, changes by −1.23% when squeezed and by +1.70% when stretched, so d ln m/d ln V is 0.73. The net moment changes by −0.004 and +0.007 μB per formula unit.", "The remaining notes are on the crystal's structure and ground state.", "The magnetic order is undecided, since the lowest states are too close to rank with confidence. DFT often gives a metal weak moments that the real one lacks, so this one's may not be real."]}, "run_times": {"this_property": ["r²SCAN relaxation in a fixed cell, 5 runs (6 atoms, 1,024 k-points, spin-polarised): from 14 s (2 steps) to 18 s (3 steps) on 16 vCPUs (AMD EPYC), summing to 79 s."]}}